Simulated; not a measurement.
{"formula": "Hf(HPO4)2·H2O", "space_group": "P2_1/c", "property": "orbital make-up of the electronic states", "method": {"name": "r²SCAN+rVV10, with Löwdin's projections of the states", "program": "our DFT code", "known_error": "In our tests on 61 crystals, our DFT code and VASP agreed within 0.05 eV on a centre and 1 point on a share nine times in ten, but another choice of orbitals often changes a share by 10 to 60% of itself, and typically moves a centre by 0.1 eV, or by 0.3 for an early metal's d and 0.7 for a metal's p."}, "notes": ["Our DFT code projects the states on free atoms' orbitals, made orthogonal by Löwdin's method, and our own script averages over energy, so counts and shares are approximate.", "A shell's centre is the mean energy of the middle 80% of its filled states, over all its element's atoms, and its marks are the means around their 10% and 90% points. Its count includes its share of the bonds, so a formally empty shell has one too.", "What a shell has below the lowest energy that is counted, as in the 2s bands of N, O and F, is left out, so its count can be short.", "Energies are from the valence-band top, and states are counted down to −12 eV. A shell may have gaps between its marks, so its centre is a mean and needn't be a level. Weight in a distant band can pull a mark far out, and the centre too.", "The shares of the highest filled and the lowest empty state are means over any states that are degenerate with them. Those within 0.3 eV can differ, since a flatter band nearby can outweigh that state.", "The rest of the states lies in shells that aren't named, such as most elements' outer s, or in no orbital, as between the atoms. Most metals' empty p shells aren't projected on, so their neighbours' counts and shares take in part of that weight.", "These states are calculated without spin–orbit coupling, which would split Hf 5d.", "The remaining notes are on the crystal's structure and ground state.", "The gap in r²SCAN+rVV10 is typically 20 to 30% too narrow, by our tests."], "structure": {"cell": {"a": 8.872, "b": 5.125, "c": 16.065, "beta": 111.76}, "sites": [["Hf", "4e", 0.2412, 0.2498, 0.4892], ["H", "4e", 0.16, 0.1012, 0.2437], ["H", "4e", 0.2073, 0.6189, 0.2508], ["H", "4e", 0.3251, 0.77, 0.3305], ["H", "4e", 0.4286, 0.7416, 0.7302], ["P", "4e", -0.0057, 0.7502, 0.3845], ["P", "4e", 0.4779, 0.757, 0.6074], ["O", "4e", 0.0476, 0.0296, 0.9112], ["O", "4e", 0.0933, 0.2416, 0.7207], ["O", "4e", 0.1243, 0.1554, 0.5737], ["O", "4e", 0.138, 0.5642, 0.9068], ["O", "4e", 0.2719, 0.722, 0.7658], ["O", "4e", 0.3336, 0.5785, 0.5622], ["O", "4e", 0.3704, 0.1668, 0.908], ["O", "4e", 0.437, 0.0377, 0.5737], ["O", "4e", 0.4769, 0.2459, 0.7893]], "relaxed_in": "r²SCAN+rVV10", "starting_structure": "a calculated one from the Materials Project"}, "values": {"filled_shells": {"Hf 5d": {"electrons_per_atom": 1.7, "centre_eV": -3.76, "lower_mark_eV": -6.9, "upper_mark_eV": -1.1}, "H 1s": {"electrons_per_atom": 0.4, "centre_eV": -6.56, "lower_mark_eV": -8.4, "upper_mark_eV": -3.5}, "P 3p": {"electrons_per_atom": 1.1, "centre_eV": -5.01, "lower_mark_eV": -6.9, "upper_mark_eV": -2.4}, "O 2p": {"electrons_per_atom": 5.0, "centre_eV": -2.74, "lower_mark_eV": -6.7, "upper_mark_eV": -0.4}}, "shares_within_0.3_eV_of_the_valence_band_top_percent": {"O 2p": 98, "the rest": 1}, "shares_within_0.3_eV_of_the_conduction_band_bottom_percent": {"Hf 5d": 77, "O 2p": 10, "P 3p": 5, "H 1s": 1, "the rest": 7}, "shares_of_the_highest_filled_state_percent": {"O 2p": 98, "the rest": 1}, "shares_of_the_lowest_empty_state_percent": {"Hf 5d": 76, "O 2p": 8, "P 3p": 6, "H 1s": 1, "the rest": 10}}, "ground_state": {"method": "r²SCAN+rVV10", "program": "our DFT code", "energy_above_hull_meV_per_atom": 0, "magnetic_order": "none"}, "run_times": {"this_property": ["Our DFT code, r²SCAN+rVV10 single point with density of states (64 atoms, 45 k-points, 308-point k-mesh for the density of states): 5.0 min on 16 vCPUs (AMD EPYC)."]}}